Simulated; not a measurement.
{"property": "binding of a point defect to a dislocation", "host": "GaP", "host_structure": "zinc-blende", "dislocation": "perfect 60° dislocation", "burgers_vector": "1/2⟨110⟩, 3.86 Å long", "line": "⟨110⟩", "glide_plane": "{111}", "core": "Ga core", "form": "glide set, with a 5/7 ring and a single period (rings as seen along the line)", "defect": "In in place of Ga", "series": ["Substitutes for Ga, and its vacancy, at the perfect 60° dislocation (Ga core) in GaP, by defect", "In in place of Ga at the dislocations of GaP, by dislocation"], "definition": "The defect's energy in the perfect crystal less that at its best place found at the core, each over the same cell without it, so that a positive value means attraction. The defect is defined by the atoms added and removed, and may take any shape. The main value has the Fermi level at the middle of each method's own gap, and on each side the charge that HSE06 makes stable there, among those found. The cores' own bands keep their filling.", "cell": "A periodic cell of 576 atoms, 15.4 Å long along the line, has two straight dislocations of opposite sign. Each lies 19 Å from the nearest other, and the cell was strained to cancel its mean stress, except along the line. They were begun undissociated, and the cell is too small for widely split partials. The two cores are chemically unlike, and can carry opposite charges, which shifts each one's electrostatic potential. One dislocation takes the defect.", "method": "Plane-wave PAW DFT in our DFT code, at 0 K, with no vibrations or spin–orbit coupling. Every run has a cutoff of 330 eV (the middle of its fade, and below the program's default for many elements) and Gaussian smearing of 0.01 eV. r²SCAN relaxed the structures, at its own lattice. The values in HSE06 and a dielectric-dependent r²SCAN hybrid (10.7% exact exchange, which is 1/ε∞ in r²SCAN) are single points on those. Each supercell's energy follows our DFT code's search for lower electronic states, magnetic ones included. The reference is a perfect supercell of 576 atoms with the same length along the line. Forces are under 0.02 eV/Å, at the k-point (¼, ¼, ¼). Charged cells have Kumagai and Oba's correction, with r²SCAN's static permittivity (a mean of 11.4), and the two cells are aligned by the potential at the atoms farthest from the cores. A charge counts only where our own test finds its carriers bound to the defect, and not spread through the cell or along a core. A carrier that only a hybrid's own relaxation would trap is missed.", "search": "At the core the learned potential PET-MAD made 56 relaxations, from unlike sites and from random leaps. At each charge of the main search another learned potential relaxed 33 starts. DFT relaxed 24 structures: the lowest of those and some sites picked for their strain or bonding, and at other charges its own lowest and some with a bond opened. The perfect crystal was searched likewise, with 3 in DFT.", "known_errors": "This kind of calculation missed its small check against measurements. In Si, r²SCAN binds neutral O 44% and neutral B 90% more strongly than measured, and neutral Au 53% more weakly, though measurements average over sites. A weaker check of sites, mostly against images of nitride alloys, passed with 9 of 10: in eight cases in GaN, AlN and diamond (four from one experiment) r²SCAN puts the solute on the observed side of the core, as its size alone would, and in GaN it picks the dislocation that gathers more Al, but not the one that gathers more Mg. Binding energies in other hosts, and the charge levels, are unchecked. In 15 repeats, a cell with 1.8 times the atoms changed r²SCAN's binding by 0.025 eV (3%) on average, and by up to 0.08 eV (20%) for a charged dopant in GaAs. In 5, a longer line changed it by 0.016 eV (1%) on average. In 29 random cases, two searches from different seeds, one twice as wide and neither with exchanges of atoms, gave main values within 0.05 eV in 25. For a vacancy and an interstitial in SiC they differed by 0.6 and 0.7 eV (19 and 66%). In 6 cases the energy at some charge differed by over 0.1 eV, so the other charges and the levels are less sure. On 67 bindings in 14 semiconductors, r²SCAN in VASP differed by 0.024 eV (2%) on average, and at most by 0.18 eV (43%), for Cu in InP. That leaves out five in which VASP ended in another spin state, and those in which it gave no value. In 58 tests of r²SCAN, PBEsol and RPBE on small cells, these settings gave forces within 0.5% of those at 600 eV with the default cores.", "charge": {"at_the_core": 0, "in_the_perfect_crystal": 0}, "binding_energy_eV": {"r²SCAN": 0.42, "HSE06": 0.4, "dielectric-dependent r²SCAN hybrid": 0.42}, "agreement": "All find attraction. They span 0.02 eV, or 5% of their mean size.", "by_charge": {"+2": {"r²SCAN at the core": "leaves holes in a band", "r²SCAN in the perfect crystal": "leaves holes in a band"}, "0": {"r²SCAN at the core": "4 P at 2.53–2.64 Å, 0.0 μB", "r²SCAN in the perfect crystal": "4 P at 2.50 Å, 0.0 μB", "binding_eV": {"r²SCAN": 0.42, "HSE06": 0.4}}, "−1": {"r²SCAN at the core": "4 P at 2.53–2.65 Å, 1.0 μB, but not stable while the clean core is neutral, so the core itself may hold these carriers", "r²SCAN in the perfect crystal": "not calculated"}, "−2": {"r²SCAN at the core": "4 P at 2.54–2.66 Å, 0.0 μB, but not stable while the clean core is neutral, so the core itself may hold these carriers", "r²SCAN in the perfect crystal": "leaves electrons in a band"}}, "charge_levels": {"about": "Transitions between the charges that count, in eV above the perfect crystal's valence edge, so with no shallow, hydrogen-like ones. HSE06 has only the charges that r²SCAN makes stable, or nearly so, in or near its gap, at the core or in the crystal. The core's are given only within the window in which the clean core stays neutral, as judged by the clean array's bands and by opening or forming a bond to trap two carriers, with like trials of one. Here it's narrowed by a deeper trap, which separate runs found by relaxing a guest's charged form without the guest.", "r²SCAN": {"crystal's_gap": 1.85, "in_the_perfect_crystal": "none found", "window": [0.22, 1.11], "at_the_core": "none found", "binding_eV_with_the_Fermi_level_at_the_window's_ends": [0.42, 0.42]}, "HSE06": {"crystal's_gap": 2.23, "in_the_perfect_crystal": "none found", "window": [0.28, 1.47], "at_the_core": "none found", "binding_eV_with_the_Fermi_level_at_the_window's_ends": [0.4, 0.41]}}, "by_place": {"about": "r²SCAN's binding at each unlike place that it relaxed, with the charge 0 there and in the perfect crystal.", "columns": ["x from the core's middle (Å)", "y", "the clean site's volume (% over the crystal's)", "nearest atoms", "binding (eV)"], "rows": [[2.3, -2.5, 10.5, "4 P at 2.53–2.64 Å", 0.42], [-1.4, -2.5, 8.9, "4 P at 2.53–2.60 Å", 0.41], [-0.2, 0.9, 18.7, "2 P + 1 Ga at 2.44–2.53 Å", 0.07], [-9.1, -8.9, 0.2, "4 P at 2.50–2.51 Å", 0.01, "between the dislocations"], [2.0, 0.8, 0.0, "3 P + 1 Ga at 2.46–2.53 Å", -0.11], [-1.6, 3.9, -6.7, "4 P at 2.46–2.52 Å", -0.24]]}, "structures_in_r²SCAN": {"about": "Of the main states. Atoms are given in Å from the guest, with z along the line, and at the core y normal to {111}. The crystal's nearest neighbours are 2.36 Å apart. A Löwdin charge depends on its basis, and suits only a comparison of the two places.", "clean_core": {"period_ang": 3.86, "in_7.71_ang_of_line": {"rings_of_3_4_5_or_7_atoms": {"5": 2, "7": 6}, "atoms_without_their_four_usual_neighbours": {"Ga bonded to 1 Ga and 2 P": 2, "Ga bonded to 1 Ga and 3 P": 2}}, "shortest_and_longest_bonds_ang": {"Ga–P": [2.28, 2.56], "Ga–Ga": [2.41, 2.41]}, "least_and_greatest_bond_angle_deg": [93, 143]}, "at_the_core": {"ang_from_the_core's_middle": 3.4, "side": "away from the extra half-plane (stretched)", "clean_site's_Voronoi_volume_percent_over_the_crystal's": 10.5, "clean_site's_neighbours": {"P": 4}, "electron's_potential_energy_at_the_clean_site_over_the_far_atoms'_eV": -0.31, "nearest_atoms": "4 P at 2.53–2.64 Å", "ang_off_its_site": 0.08, "host_atoms_that_moved_over_0.3_bonds": 0, "Lowdin_charge_e": 0.33, "moment_added_to_the_cell_muB": 0.0, "atoms": ["In 0.00 0.00 0.00", "P 1.23 -0.90 -2.01", "P 1.24 -0.90 2.03", "P 0.75 2.44 0.26", "P -2.53 -0.71 -0.32", "Ga -0.17 3.37 -1.65", "Ga 0.09 0.00 -3.88", "Ga 0.10 0.01 3.88", "Ga 1.03 -3.27 1.90", "Ga 1.03 -3.27 -1.99", "Ga -2.44 -3.16 -0.22", "Ga 3.55 -0.12 -1.87", "Ga -0.17 3.37 2.23", "Ga -3.76 -0.02 1.58", "Ga 3.55 -0.11 2.02"]}, "in_the_perfect_crystal": {"nearest_atoms": "4 P at 2.50 Å", "ang_off_its_site": 0.0, "host_atoms_that_moved_over_0.3_bonds": 0, "Lowdin_charge_e": 0.32, "moment_added_to_the_cell_muB": 0.0, "relaxation_volume_from_the_cell's_pressure_ang3": 10.0, "atoms": ["In 0.00 0.00 0.00", "P 1.18 -0.84 -2.04", "P 1.18 -0.84 2.04", "P 0.00 2.50 0.00", "P -2.36 -0.84 0.00", "Ga 0.00 0.00 -3.89", "Ga 0.00 0.00 3.89", "Ga 2.25 3.18 0.00", "Ga -1.12 3.18 1.95", "Ga -3.38 0.00 1.95", "Ga -3.38 0.00 -1.95", "Ga -2.25 -3.18 0.00", "Ga -1.12 3.18 -1.95", "Ga 3.37 0.00 -1.95", "Ga 3.37 0.00 1.95", "Ga 1.13 -3.18 -1.95", "Ga 1.13 -3.18 1.95"]}}, "run_times": ["r²SCAN relaxation of the host alone in the dipole's cell, with a search for lower electronic states, in our DFT code (576 atoms): 45 s on one H100.", "a search of a defect's sites and shapes, with the learned potential PET-MAD, 2 runs (576 atoms): 252 to 255 s each on 16 vCPUs (AMD EPYC, Intel Xeon).", "r²SCAN relaxation of the defect in the dipole's cell, with a search for lower electronic states, in our DFT code, 24 runs (576 atoms): 41 to 109 s each on one H100.", "relaxations with a learned potential, and not DFT, 7 runs (576 atoms): 4 to 9 s each on one shared H100.", "r²SCAN relaxation of the host after the guest has left, in the dipole's cell, with a search for lower electronic states, in our DFT code, 3 runs (576 atoms): 48 to 54 s each on one H100.", "HSE06 single point of the defect in the dipole's cell, with a search for lower electronic states, in our DFT code, 3 runs (576 atoms): 88 to 92 s each on one H100.", "HSE06 single point of the host alone in the dipole's cell, with a search for lower electronic states, in our DFT code (576 atoms): 85 s on one H100.", "r²SCAN relaxation of carriers that the clean core traps, in the dipole's cell, with a search for lower electronic states, in our DFT code, 6 runs (576 atoms): 64 to 160 s each on one H100.", "HSE06 single point of carriers that the clean core traps, in the dipole's cell, with a search for lower electronic states, in our DFT code, 2 runs (576 atoms): 90 to 91 s each on one H100.", "dielectric-dependent r²SCAN hybrid single point of the defect in the dipole's cell, with a search for lower electronic states, in our DFT code (576 atoms): 121 s on one H100.", "dielectric-dependent r²SCAN hybrid single point of the host alone in the dipole's cell, with a search for lower electronic states, in our DFT code (576 atoms): 116 s on one H100.", "r²SCAN relaxation of the host alone in the perfect supercell, with a search for lower electronic states, in our DFT code (576 atoms): 35 s on one H200.", "r²SCAN relaxation of the defect in the perfect supercell, with a search for lower electronic states, in our DFT code, 3 runs (576 atoms): 41 to 51 s each on one H100.", "HSE06 single point of the defect in the perfect supercell, with a search for lower electronic states, in our DFT code (576 atoms): 90 s on one H100.", "HSE06 single point of the host alone in the perfect supercell, with a search for lower electronic states, in our DFT code (576 atoms): 79 s on one H200.", "dielectric-dependent r²SCAN hybrid single point of the defect in the perfect supercell, with a search for lower electronic states, in our DFT code (576 atoms): 122 s on one H100.", "dielectric-dependent r²SCAN hybrid single point of the host alone in the perfect supercell, with a search for lower electronic states, in our DFT code (576 atoms): 112 s on one H200."]}